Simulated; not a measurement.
{"material": "amorphous Nb₀.₇Hf₀.₃O₂.₃₅ on GaN", "family": "amorphous insulators on GaN and silicon carbide", "design": {"channel": "GaN", "host": "Nb", "guest": "Hf", "share": 0.3, "nitrogen": 0}, "what": "one periodic stack of amorphous Nb₀.₇Hf₀.₃O₂.₃₅ and GaN(0001), with two interfaces", "formula": "Ga120Hf9Nb22H18N120O82", "method": "Quenched from the melt with the learned potential PET-MAD, and partly relaxed in r²SCAN with the channel's inner planes held. The barriers use this stack's line-up, HSE06 edges for the channel, and dielectric-dependent PBE0 edges for the vibrating glass. The channel is two mirrored halves, whose backs are capped with hydrogen and face each other across a gap.", "check_against_measurements": {"summary": "Barriers for holes were compared with 18 photoemission values from three groups, mostly of simple oxides on GaN. A change of insulator within one group's values was 0.63 eV off, against 1.03 eV for predicting no change, but among the metal oxides alone it was hardly better than predicting no change. Barriers for electrons failed the same check (1.6 eV off, no better than no change), and oxynitrides, the interface's own dipole and the other properties are unchecked.", "properties": {"barrier for holes": {"bar": "missed, with an error in a change of 0.63 eV, where 0.5 was allowed and predicting no change gives 1.03", "least_change_taken_as_resolved": "0.65 eV"}}, "failed": {"barrier for electrons": "an error in a change of 1.63 eV, against a bar of 0.50 and 1.60 for predicting no change"}}, "known_limit": "Against 12 measured cases on GaN and SiC, ten of this method's conduction edges were within about 0.8 eV, as often high as low. MgO's was about 3 eV too low, and that of an oxide of Al and Ti 1.5 eV too high. So a change in the barrier for electrons between insulators was no better than predicting none.", "caveats": ["By our own rule, a cell is partly crystallised if its cations' strongest Bragg peak is over half a perfect crystal's. Glassy ones have 0.15 to 0.4 of it, and some lie between.", "The hybrid's gaps of these glasses can miss those of real films by about 2 eV either way. Silica's is 9.9 eV against a measured 8.9 (Afanas'ev and Stesmans, 2000), and MgO's barriers on GaN are 2.3 eV for holes and 0.1 for electrons, against a measured 1.2 and 2.8 (Supardan and colleagues, 2019)."], "quench_ps": 13.8, "partly_crystallised": false, "strongest_bragg_peak_of_the_cations": 0.355, "barriers_ev": {"electrons": 1.385, "holes": 1.003}, "r2scan_gap_at_one_k_point_ev": 1.788, "largest_force_left_ev_angstrom": 0.11, "structure_from_learned_potential": {"lattice_angstrom": [[9.567, 5.524, 0.0], [-9.567, 5.524, 0.0], [0.0, 0.0, 48.344]], "sites_fractional": [["Ga", 0.0021, 0.5085, 0.5816], ["Ga", 0.1708, 0.8369, 0.5799], ["Ga", 0.9994, 0.0041, 0.5796], ["Ga", 0.1671, 0.3374, 0.5725], ["Ga", 0.3344, 0.6706, 0.5807], ["Ga", 0.3349, 0.1669, 0.5802], ["Ga", 0.5024, 0.5056, 0.5802], ["Ga", 0.6702, 0.837, 0.5824], ["Ga", 0.502, 0.0036, 0.5789], ["Ga", 0.6705, 0.339, 0.58], ["Ga", 0.8359, 0.6712, 0.5793], ["Ga", 0.8323, 0.1666, 0.582], ["N", 0.1684, 0.6688, 0.5669], ["N", 0.335, 0.0032, 0.5659], ["N", 0.1692, 0.1704, 0.5668], ["N", 0.3346, 0.5043, 0.5663], ["N", 0.5022, 0.8349, 0.5679], ["N", 0.5001, 0.3364, 0.5681], ["N", 0.6684, 0.6707, 0.5673], ["N", 0.8341, 0.003, 0.5667], ["N", 0.6697, 0.1715, 0.5674], ["N", 0.837, 0.5042, 0.5664], ["N", 0.0044, 0.8397, 0.5675], ["N", 0.999, 0.3381, 0.5684], ["Ga", 0.1667, 0.6667, 0.5268], ["Ga", 0.3334, 1.0, 0.5262], ["Ga", 0.167, 0.1651, 0.5257], ["Ga", 0.3355, 0.5026, 0.5256], ["Ga", 0.5009, 0.8335, 0.5271], ["Ga", 0.5002, 0.3337, 0.527], ["Ga", 0.6674, 0.668, 0.5269], ["Ga", 0.8327, 1.0, 0.5268], ["Ga", 0.6673, 0.1674, 0.5269], ["Ga", 0.834, 0.5006, 0.5265], ["Ga", 0.0008, 0.8339, 0.5268], ["Ga", 0.9971, 0.3338, 0.5264], ["N", 0.0, 0.5, 0.5134], ["N", 0.1667, 0.8333, 0.5134], ["N", 0.0, 0.0, 0.5134], ["N", 0.1667, 0.3333, 0.5134], ["N", 0.3333, 0.6667, 0.5134], ["N", 0.3333, 0.1667, 0.5134], ["N", 0.5, 0.5, 0.5134], ["N", 0.6667, 0.8333, 0.5134], ["N", 0.5, 0.0, 0.5134], ["N", 0.6667, 0.3333, 0.5134], ["N", 0.8333, 0.6667, 0.5134], ["N", 0.8333, 0.1667, 0.5134], ["Ga", 0.0, 0.5, 0.4729], ["Ga", 0.1667, 0.8333, 0.4729], ["Ga", 0.0, 0.0, 0.4729], ["Ga", 0.1667, 0.3333, 0.4729], ["Ga", 0.3333, 0.6667, 0.4729], ["Ga", 0.3333, 0.1667, 0.4729], ["Ga", 0.5, 0.5, 0.4729], ["Ga", 0.6667, 0.8333, 0.4729], ["Ga", 0.5, 0.0, 0.4729], ["Ga", 0.6667, 0.3333, 0.4729], ["Ga", 0.8333, 0.6667, 0.4729], ["Ga", 0.8333, 0.1667, 0.4729], ["N", 0.1667, 0.6667, 0.4597], ["N", 0.3333, 1.0, 0.4597], ["N", 0.1667, 0.1667, 0.4597], ["N", 0.3333, 0.5, 0.4597], ["N", 0.5, 0.8333, 0.4597], ["N", 0.5, 0.3333, 0.4597], ["N", 0.6667, 0.6667, 0.4597], ["N", 0.8333, 1.0, 0.4597], ["N", 0.6667, 0.1667, 0.4597], ["N", 0.8333, 0.5, 0.4597], ["N", 0.0, 0.8333, 0.4597], ["N", 1.0, 0.3333, 0.4597], ["Ga", 0.1667, 0.6667, 0.4192], ["Ga", 0.3333, 1.0, 0.4192], ["Ga", 0.1667, 0.1667, 0.4192], ["Ga", 0.3333, 0.5, 0.4192], ["Ga", 0.5, 0.8333, 0.4192], ["Ga", 0.5, 0.3333, 0.4192], ["Ga", 0.6667, 0.6667, 0.4192], ["Ga", 0.8333, 1.0, 0.4192], ["Ga", 0.6667, 0.1667, 0.4192], ["Ga", 0.8333, 0.5, 0.4192], ["Ga", 0.0, 0.8333, 0.4192], ["Ga", 1.0, 0.3333, 0.4192], ["N", 0.0, 0.5, 0.406], ["N", 0.1667, 0.8333, 0.406], ["N", 0.0, 0.0, 0.406], ["N", 0.1667, 0.3333, 0.406], ["N", 0.3333, 0.6667, 0.406], ["N", 0.3333, 0.1667, 0.406], ["N", 0.5, 0.5, 0.406], ["N", 0.6667, 0.8333, 0.406], ["N", 0.5, 0.0, 0.406], ["N", 0.6667, 0.3333, 0.406], ["N", 0.8333, 0.6667, 0.406], ["N", 0.8333, 0.1667, 0.406], ["Ga", 0.0, 0.5, 0.3655], ["Ga", 0.1667, 0.8333, 0.3655], ["Ga", 0.0, 0.0, 0.3655], ["Ga", 0.1667, 0.3333, 0.3655], ["Ga", 0.3333, 0.6667, 0.3655], ["Ga", 0.3333, 0.1667, 0.3655], ["Ga", 0.5, 0.5, 0.3655], ["Ga", 0.6667, 0.8333, 0.3655], ["Ga", 0.5, 0.0, 0.3655], ["Ga", 0.6667, 0.3333, 0.3655], ["Ga", 0.8333, 0.6667, 0.3655], ["Ga", 0.8333, 0.1667, 0.3655], ["N", 0.1667, 0.6667, 0.3522], ["N", 0.3333, 1.0, 0.3522], ["N", 0.1667, 0.1667, 0.3522], ["N", 0.3333, 0.5, 0.3522], ["N", 0.5, 0.8333, 0.3522], ["N", 0.5, 0.3333, 0.3522], ["N", 0.6667, 0.6667, 0.3522], ["N", 0.8333, 1.0, 0.3522], ["N", 0.6667, 0.1667, 0.3522], ["N", 0.8333, 0.5, 0.3522], ["N", 0.0, 0.8333, 0.3522], ["N", 1.0, 0.3333, 0.3522], ["H", 0.3333, 1.0, 0.3311], ["H", 0.1667, 0.1667, 0.3311], ["H", 0.3333, 0.5, 0.3311], ["H", 0.5, 0.8333, 0.3311], ["H", 0.6667, 0.6667, 0.3311], ["H", 0.6667, 0.1667, 0.3311], ["H", 0.8333, 0.5, 0.3311], ["H", 0.0, 0.8333, 0.3311], ["H", 1.0, 0.3333, 0.3311], ["Ga", 0.9972, 0.4976, 0.0009], ["Ga", 0.1688, 0.8367, 0.9985], ["Ga", 0.9956, 0.998, 0.0011], ["Ga", 0.1681, 0.3338, 0.0007], ["Ga", 0.3323, 0.6656, 0.0005], ["Ga", 0.336, 0.1673, 0.0001], ["Ga", 0.4987, 0.4973, 0.999], ["Ga", 0.6685, 0.8349, 0.0005], ["Ga", 0.5001, 0.9985, 0.9995], ["Ga", 0.6654, 0.3327, 0.9975], ["Ga", 0.8331, 0.6641, 0.999], ["Ga", 0.8335, 0.1674, 0.0007], ["N", 0.1649, 0.6672, 0.0125], ["N", 0.3347, 0.0012, 0.0135], ["N", 0.1666, 0.1647, 0.0132], ["N", 0.3352, 0.4999, 0.0137], ["N", 0.5001, 0.8318, 0.013], ["N", 0.5014, 0.3339, 0.0127], ["N", 0.6662, 0.6648, 0.0124], ["N", 0.8319, 0.9997, 0.0146], ["N", 0.6648, 0.168, 0.0125], ["N", 0.8297, 0.4979, 0.0133], ["N", 0.9985, 0.831, 0.0123], ["N", 0.002, 0.334, 0.0135], ["Ga", 0.1665, 0.6672, 0.0533], ["Ga", 0.3336, 0.0002, 0.0535], ["Ga", 0.167, 0.1664, 0.0536], ["Ga", 0.3341, 0.5, 0.0537], ["Ga", 0.5003, 0.8334, 0.0535], ["Ga", 0.5008, 0.3336, 0.0532], ["Ga", 0.6667, 0.6662, 0.0531], ["Ga", 0.8332, 0.9999, 0.0542], ["Ga", 0.666, 0.1673, 0.0531], ["Ga", 0.832, 0.4994, 0.0534], ["Ga", 0.9999, 0.8326, 0.0531], ["Ga", 0.0004, 0.3333, 0.0538], ["N", 0.0, 0.5, 0.067], ["N", 0.1667, 0.8333, 0.067], ["N", 0.0, 0.0, 0.067], ["N", 0.1667, 0.3333, 0.067], ["N", 0.3333, 0.6667, 0.067], ["N", 0.3333, 0.1667, 0.067], ["N", 0.5, 0.5, 0.067], ["N", 0.6667, 0.8333, 0.067], ["N", 0.5, 0.0, 0.067], ["N", 0.6667, 0.3333, 0.067], ["N", 0.8333, 0.6667, 0.067], ["N", 0.8333, 0.1667, 0.067], ["Ga", 0.0, 0.5, 0.1074], ["Ga", 0.1667, 0.8333, 0.1074], ["Ga", 0.0, 0.0, 0.1074], ["Ga", 0.1667, 0.3333, 0.1074], ["Ga", 0.3333, 0.6667, 0.1074], ["Ga", 0.3333, 0.1667, 0.1074], ["Ga", 0.5, 0.5, 0.1074], ["Ga", 0.6667, 0.8333, 0.1074], ["Ga", 0.5, 0.0, 0.1074], ["Ga", 0.6667, 0.3333, 0.1074], ["Ga", 0.8333, 0.6667, 0.1074], ["Ga", 0.8333, 0.1667, 0.1074], ["N", 0.1667, 0.6667, 0.1207], ["N", 0.3333, 1.0, 0.1207], ["N", 0.1667, 0.1667, 0.1207], ["N", 0.3333, 0.5, 0.1207], ["N", 0.5, 0.8333, 0.1207], ["N", 0.5, 0.3333, 0.1207], ["N", 0.6667, 0.6667, 0.1207], ["N", 0.8333, 1.0, 0.1207], ["N", 0.6667, 0.1667, 0.1207], ["N", 0.8333, 0.5, 0.1207], ["N", 0.0, 0.8333, 0.1207], ["N", 1.0, 0.3333, 0.1207], ["Ga", 0.1667, 0.6667, 0.1612], ["Ga", 0.3333, 1.0, 0.1612], ["Ga", 0.1667, 0.1667, 0.1612], ["Ga", 0.3333, 0.5, 0.1612], ["Ga", 0.5, 0.8333, 0.1612], ["Ga", 0.5, 0.3333, 0.1612], ["Ga", 0.6667, 0.6667, 0.1612], ["Ga", 0.8333, 1.0, 0.1612], ["Ga", 0.6667, 0.1667, 0.1612], ["Ga", 0.8333, 0.5, 0.1612], ["Ga", 0.0, 0.8333, 0.1612], ["Ga", 1.0, 0.3333, 0.1612], ["N", 0.0, 0.5, 0.1744], ["N", 0.1667, 0.8333, 0.1744], ["N", 0.0, 0.0, 0.1744], ["N", 0.1667, 0.3333, 0.1744], ["N", 0.3333, 0.6667, 0.1744], ["N", 0.3333, 0.1667, 0.1744], ["N", 0.5, 0.5, 0.1744], ["N", 0.6667, 0.8333, 0.1744], ["N", 0.5, 0.0, 0.1744], ["N", 0.6667, 0.3333, 0.1744], ["N", 0.8333, 0.6667, 0.1744], ["N", 0.8333, 0.1667, 0.1744], ["Ga", 0.0, 0.5, 0.2149], ["Ga", 0.1667, 0.8333, 0.2149], ["Ga", 0.0, 0.0, 0.2149], ["Ga", 0.1667, 0.3333, 0.2149], ["Ga", 0.3333, 0.6667, 0.2149], ["Ga", 0.3333, 0.1667, 0.2149], ["Ga", 0.5, 0.5, 0.2149], ["Ga", 0.6667, 0.8333, 0.2149], ["Ga", 0.5, 0.0, 0.2149], ["Ga", 0.6667, 0.3333, 0.2149], ["Ga", 0.8333, 0.6667, 0.2149], ["Ga", 0.8333, 0.1667, 0.2149], ["N", 0.1667, 0.6667, 0.2281], ["N", 0.3333, 1.0, 0.2281], ["N", 0.1667, 0.1667, 0.2281], ["N", 0.3333, 0.5, 0.2281], ["N", 0.5, 0.8333, 0.2281], ["N", 0.5, 0.3333, 0.2281], ["N", 0.6667, 0.6667, 0.2281], ["N", 0.8333, 1.0, 0.2281], ["N", 0.6667, 0.1667, 0.2281], ["N", 0.8333, 0.5, 0.2281], ["N", 0.0, 0.8333, 0.2281], ["N", 1.0, 0.3333, 0.2281], ["H", 0.3333, 1.0, 0.2492], ["H", 0.1667, 0.1667, 0.2492], ["H", 0.3333, 0.5, 0.2492], ["H", 0.5, 0.8333, 0.2492], ["H", 0.6667, 0.6667, 0.2492], ["H", 0.6667, 0.1667, 0.2492], ["H", 0.8333, 0.5, 0.2492], ["H", 0.0, 0.8333, 0.2492], ["H", 1.0, 0.3333, 0.2492], ["O", 0.201, 0.656, 0.8658], ["Nb", 0.7765, 0.8378, 0.7602], ["Nb", 0.3541, 0.0065, 0.6409], ["O", 0.9907, 0.0151, 0.9629], ["O", 0.4057, 0.3931, 0.7908], ["O", 0.7062, 0.0583, 0.673], ["Hf", 0.1616, 0.1514, 0.9421], ["O", 0.7077, 0.5418, 0.6664], ["O", 0.1754, 0.0015, 0.6619], ["O", 0.7562, 0.8419, 0.9103], ["O", 0.1819, 0.4381, 0.7965], ["O", 0.8502, 0.8451, 0.6734], ["O", 0.8192, 0.6445, 0.9595], ["Hf", 0.8149, 0.0117, 0.644], ["O", 0.3031, 0.1642, 0.8241], ["O", 0.9019, 0.5547, 0.8618], ["O", 0.846, 0.6659, 0.617], ["O", 0.0178, 0.6892, 0.6647], ["Hf", 0.661, 0.6779, 0.9369], ["O", 0.3431, 0.1813, 0.9612], ["O", 0.3806, 0.1674, 0.7412], ["Nb", 0.6686, 0.2874, 0.8105], ["O", 0.5745, 0.4696, 0.7206], ["Hf", 0.4977, 0.3242, 0.9287], ["O", 0.7652, 0.3598, 0.9019], ["O", 0.3132, 0.6468, 0.6189], ["O", 0.9952, 0.6051, 0.9151], ["O", 0.1125, 0.1239, 0.8677], ["O", 0.5564, 0.8093, 0.8701], ["Nb", 0.1716, 0.0374, 0.7537], ["O", 0.3101, 0.8453, 0.6626], ["O", 0.3322, 0.849, 0.9081], ["Nb", 0.5673, 0.5406, 0.8045], ["O", 0.8708, 0.6917, 0.7115], ["O", 0.9904, 0.3488, 0.8747], ["O", 0.0307, 0.1599, 0.8134], ["O", 0.1168, 0.958, 0.715], ["O", 0.7935, 0.8888, 0.835], ["O", 0.1655, 0.1828, 0.7647], ["Hf", 0.1446, 0.3079, 0.8846], ["O", 0.2035, 0.8346, 0.6173], ["O", 0.5069, 0.1297, 0.8037], ["Hf", 0.6724, 0.6487, 0.6969], ["O", 0.0058, 0.1297, 0.6664], ["O", 0.2474, 0.3822, 0.8495], ["O", 0.8116, 0.3594, 0.6656], ["O", 0.6545, 0.3719, 0.7736], ["O", 0.6934, 0.6608, 0.7758], ["O", 0.6936, 0.3774, 0.6173], ["Nb", 0.8383, 0.4972, 0.9383], ["O", 0.2079, 0.9229, 0.8537], ["Nb", 0.6876, 0.4527, 0.8717], ["Nb", 0.6718, 0.2019, 0.6803], ["Nb", 0.1452, 0.1377, 0.6456], ["O", 0.2143, 0.5564, 0.6641], ["O", 0.695, 0.7985, 0.725], ["O", 0.7519, 0.9642, 0.7803], ["O", 0.4707, 0.1411, 0.9208], ["O", 0.5144, 0.3345, 0.8845], ["O", 0.3159, 0.6335, 0.9628], ["O", 0.6687, 0.618, 0.8665], ["O", 0.496, 0.1509, 0.6651], ["O", 0.6527, 0.2463, 0.7179], ["Nb", 0.1686, 0.6738, 0.6453], ["O", 0.3019, 0.1301, 0.618], ["O", 0.7969, 0.2347, 0.8029], ["O", 0.4797, 0.6224, 0.9178], ["Nb", 0.3719, 0.5387, 0.6457], ["Nb", 0.8162, 0.5208, 0.6403], ["O", 0.4861, 0.0186, 0.6166], ["Hf", 0.3923, 0.8375, 0.8672], ["Nb", 0.033, 0.5358, 0.8814], ["O", 0.4793, 0.5326, 0.6168], ["O", 0.6856, 0.5248, 0.9159], ["Nb", 0.3112, 0.0085, 0.8182], ["O", 0.2181, 0.9513, 0.7832], ["O", 0.1927, 0.3352, 0.9627], ["Nb", 0.3463, 0.9626, 0.9369], ["O", 0.6951, 0.8395, 0.9624], ["O", 0.1898, 0.8666, 0.9614], ["O", 0.4978, 0.4978, 0.9597], ["O", 0.6924, 0.8595, 0.6195], ["O", 0.6953, 0.2964, 0.8503], ["O", 0.7807, 0.1045, 0.8549], ["O", 0.6582, 0.3516, 0.9584], ["Nb", 0.1085, 0.9677, 0.8794], ["O", 0.2654, 0.3388, 0.6466], ["O", 0.007, 0.0394, 0.6177], ["Nb", 0.7224, 0.8037, 0.8689], ["Nb", 0.5588, 0.317, 0.74], ["O", 0.6556, 0.4597, 0.827], ["Nb", 0.702, 0.1646, 0.8817], ["Nb", 0.9955, 0.8272, 0.6887], ["O", 0.8265, 0.1549, 0.9639], ["Nb", 0.2181, 0.3206, 0.8119], ["O", 0.3058, 0.3226, 0.9165], ["O", 0.7225, 0.0765, 0.9119], ["O", 0.948, 0.4756, 0.9639], ["O", 0.1867, 0.4805, 0.9103], ["O", 0.503, 0.6205, 0.6734], ["O", 0.0101, 0.5404, 0.6203], ["Hf", 0.8298, 0.0261, 0.938], ["O", 0.5202, 0.0503, 0.8734], ["O", 0.0158, 0.1525, 0.9162], ["O", 0.9276, 0.8364, 0.8765], ["O", 0.5162, 0.6407, 0.8226], ["Hf", 0.8343, 0.074, 0.8169], ["O", 0.39, 0.8921, 0.8287], ["O", 0.8365, 0.1587, 0.6192], ["Nb", 0.3162, 0.5088, 0.9377], ["O", 0.4777, 0.971, 0.9621], ["O", 0.9655, 0.9056, 0.7594], ["O", 0.1838, 0.0101, 0.9163]]}, "structure_after_r2scan": {"lattice_angstrom": [[9.567, 5.524, 0.0], [-9.567, 5.524, 0.0], [0.0, 0.0, 48.344]], "sites_fractional": [["Ga", 0.002, 0.5063, 0.5818], ["Ga", 0.1711, 0.8347, 0.5802], ["Ga", 0.9994, 0.0016, 0.58], ["Ga", 0.1676, 0.3358, 0.5734], ["Ga", 0.3345, 0.6686, 0.5809], ["Ga", 0.3353, 0.1648, 0.5807], ["Ga", 0.5029, 0.504, 0.5805], ["Ga", 0.6703, 0.835, 0.5829], ["Ga", 0.5023, 0.0016, 0.5793], ["Ga", 0.6708, 0.337, 0.5803], ["Ga", 0.8361, 0.6691, 0.5799], ["Ga", 0.8329, 0.1645, 0.5827], ["N", 0.1686, 0.667, 0.5669], ["N", 0.3352, 0.0014, 0.5661], ["N", 0.1693, 0.1686, 0.5671], ["N", 0.3349, 0.5026, 0.5664], ["N", 0.5025, 0.8332, 0.568], ["N", 0.5003, 0.3346, 0.5682], ["N", 0.6691, 0.6692, 0.5674], ["N", 0.8345, 0.0013, 0.5669], ["N", 0.6703, 0.1696, 0.5676], ["N", 0.8372, 0.5026, 0.5665], ["N", 0.0046, 0.8376, 0.5677], ["N", 0.9991, 0.3361, 0.5684], ["Ga", 0.1668, 0.6665, 0.5269], ["Ga", 0.3335, 0.9998, 0.5264], ["Ga", 0.167, 0.1651, 0.526], ["Ga", 0.3353, 0.5023, 0.5259], ["Ga", 0.501, 0.8333, 0.5273], ["Ga", 0.5002, 0.3335, 0.5272], ["Ga", 0.6675, 0.668, 0.5271], ["Ga", 0.8326, 0.9998, 0.5271], ["Ga", 0.6674, 0.1672, 0.5271], ["Ga", 0.834, 0.5005, 0.5267], ["Ga", 0.0007, 0.8336, 0.527], ["Ga", 0.9972, 0.3336, 0.5267], ["N", 0.0, 0.5, 0.5134], ["N", 0.1667, 0.8333, 0.5134], ["N", 0.0, 0.0, 0.5134], ["N", 0.1667, 0.3333, 0.5134], ["N", 0.3333, 0.6667, 0.5134], ["N", 0.3333, 0.1667, 0.5134], ["N", 0.5, 0.5, 0.5134], ["N", 0.6667, 0.8333, 0.5134], ["N", 0.5, 0.0, 0.5134], ["N", 0.6667, 0.3333, 0.5134], ["N", 0.8333, 0.6667, 0.5134], ["N", 0.8333, 0.1667, 0.5134], ["Ga", 0.0, 0.5, 0.4729], ["Ga", 0.1667, 0.8333, 0.4729], ["Ga", 0.0, 0.0, 0.4729], ["Ga", 0.1667, 0.3333, 0.4729], ["Ga", 0.3333, 0.6667, 0.4729], ["Ga", 0.3333, 0.1667, 0.4729], ["Ga", 0.5, 0.5, 0.4729], ["Ga", 0.6667, 0.8333, 0.4729], ["Ga", 0.5, 0.0, 0.4729], ["Ga", 0.6667, 0.3333, 0.4729], ["Ga", 0.8333, 0.6667, 0.4729], ["Ga", 0.8333, 0.1667, 0.4729], ["N", 0.1667, 0.6667, 0.4597], ["N", 0.3333, 1.0, 0.4597], ["N", 0.1667, 0.1667, 0.4597], ["N", 0.3333, 0.5, 0.4597], ["N", 0.5, 0.8333, 0.4597], ["N", 0.5, 0.3333, 0.4597], ["N", 0.6667, 0.6667, 0.4597], ["N", 0.8333, 1.0, 0.4597], ["N", 0.6667, 0.1667, 0.4597], ["N", 0.8333, 0.5, 0.4597], ["N", 0.0, 0.8333, 0.4597], ["N", 1.0, 0.3333, 0.4597], ["Ga", 0.1667, 0.6667, 0.4192], ["Ga", 0.3333, 1.0, 0.4192], ["Ga", 0.1667, 0.1667, 0.4192], ["Ga", 0.3333, 0.5, 0.4192], ["Ga", 0.5, 0.8333, 0.4192], ["Ga", 0.5, 0.3333, 0.4192], ["Ga", 0.6667, 0.6667, 0.4192], ["Ga", 0.8333, 1.0, 0.4192], ["Ga", 0.6667, 0.1667, 0.4192], ["Ga", 0.8333, 0.5, 0.4192], ["Ga", 0.0, 0.8333, 0.4192], ["Ga", 1.0, 0.3333, 0.4192], ["N", 0.0, 0.5, 0.406], ["N", 0.1667, 0.8333, 0.406], ["N", 0.0, 0.0, 0.406], ["N", 0.1667, 0.3333, 0.406], ["N", 0.3333, 0.6667, 0.406], ["N", 0.3333, 0.1667, 0.406], ["N", 0.5, 0.5, 0.406], ["N", 0.6667, 0.8333, 0.406], ["N", 0.5, 0.0, 0.406], ["N", 0.6667, 0.3333, 0.406], ["N", 0.8333, 0.6667, 0.406], ["N", 0.8333, 0.1667, 0.406], ["Ga", 0.0, 0.5, 0.3655], ["Ga", 0.1667, 0.8333, 0.3655], ["Ga", 0.0, 0.0, 0.3655], ["Ga", 0.1667, 0.3333, 0.3655], ["Ga", 0.3333, 0.6667, 0.3655], ["Ga", 0.3333, 0.1667, 0.3655], ["Ga", 0.5, 0.5, 0.3655], ["Ga", 0.6667, 0.8333, 0.3655], ["Ga", 0.5, 0.0, 0.3655], ["Ga", 0.6667, 0.3333, 0.3655], ["Ga", 0.8333, 0.6667, 0.3655], ["Ga", 0.8333, 0.1667, 0.3655], ["N", 0.1667, 0.6667, 0.3522], ["N", 0.3333, 1.0, 0.3522], ["N", 0.1667, 0.1667, 0.3522], ["N", 0.3333, 0.5, 0.3522], ["N", 0.5, 0.8333, 0.3522], ["N", 0.5, 0.3333, 0.3522], ["N", 0.6667, 0.6667, 0.3522], ["N", 0.8333, 1.0, 0.3522], ["N", 0.6667, 0.1667, 0.3522], ["N", 0.8333, 0.5, 0.3522], ["N", 0.0, 0.8333, 0.3522], ["N", 1.0, 0.3333, 0.3522], ["H", 0.3333, 1.0, 0.3311], ["H", 0.1667, 0.1667, 0.3311], ["H", 0.3333, 0.5, 0.3311], ["H", 0.5, 0.8333, 0.3311], ["H", 0.6667, 0.6667, 0.3311], ["H", 0.6667, 0.1667, 0.3311], ["H", 0.8333, 0.5, 0.3311], ["H", 0.0, 0.8333, 0.3311], ["H", 1.0, 0.3333, 0.3311], ["Ga", 0.9952, 0.4961, 0.0011], ["Ga", 0.1671, 0.8355, 0.999], ["Ga", 0.9943, 0.9972, 0.0011], ["Ga", 0.1668, 0.3324, 0.0006], ["Ga", 0.3304, 0.6637, 0.0004], ["Ga", 0.334, 0.1659, 0.0001], ["Ga", 0.4971, 0.4962, 0.999], ["Ga", 0.6676, 0.8336, 0.0005], ["Ga", 0.4979, 0.9967, 0.9996], ["Ga", 0.6635, 0.3317, 0.9978], ["Ga", 0.8315, 0.6629, 0.999], ["Ga", 0.8316, 0.1658, 0.0006], ["N", 0.1635, 0.6658, 0.0125], ["N", 0.3334, 0.0002, 0.0136], ["N", 0.1654, 0.1638, 0.0133], ["N", 0.3337, 0.4985, 0.0137], ["N", 0.4987, 0.8302, 0.0129], ["N", 0.4996, 0.3326, 0.0128], ["N", 0.6649, 0.6636, 0.0124], ["N", 0.8306, 0.9986, 0.0146], ["N", 0.6632, 0.1667, 0.0125], ["N", 0.828, 0.4969, 0.0134], ["N", 0.9969, 0.83, 0.0124], ["N", 0.0006, 0.3326, 0.0135], ["Ga", 0.1663, 0.6669, 0.0533], ["Ga", 0.3335, 0.0002, 0.0535], ["Ga", 0.1668, 0.1664, 0.0536], ["Ga", 0.3339, 0.4998, 0.0537], ["Ga", 0.5001, 0.8332, 0.0534], ["Ga", 0.5005, 0.3335, 0.0532], ["Ga", 0.6665, 0.666, 0.0531], ["Ga", 0.8329, 0.9998, 0.0542], ["Ga", 0.6658, 0.1672, 0.053], ["Ga", 0.8318, 0.4994, 0.0535], ["Ga", 0.9995, 0.8325, 0.0531], ["Ga", 0.0003, 0.3332, 0.0537], ["N", 0.0, 0.5, 0.067], ["N", 0.1667, 0.8333, 0.067], ["N", 0.0, 0.0, 0.067], ["N", 0.1667, 0.3333, 0.067], ["N", 0.3333, 0.6667, 0.067], ["N", 0.3333, 0.1667, 0.067], ["N", 0.5, 0.5, 0.067], ["N", 0.6667, 0.8333, 0.067], ["N", 0.5, 0.0, 0.067], ["N", 0.6667, 0.3333, 0.067], ["N", 0.8333, 0.6667, 0.067], ["N", 0.8333, 0.1667, 0.067], ["Ga", 0.0, 0.5, 0.1074], ["Ga", 0.1667, 0.8333, 0.1074], ["Ga", 0.0, 0.0, 0.1074], ["Ga", 0.1667, 0.3333, 0.1074], ["Ga", 0.3333, 0.6667, 0.1074], ["Ga", 0.3333, 0.1667, 0.1074], ["Ga", 0.5, 0.5, 0.1074], ["Ga", 0.6667, 0.8333, 0.1074], ["Ga", 0.5, 0.0, 0.1074], ["Ga", 0.6667, 0.3333, 0.1074], ["Ga", 0.8333, 0.6667, 0.1074], ["Ga", 0.8333, 0.1667, 0.1074], ["N", 0.1667, 0.6667, 0.1207], ["N", 0.3333, 1.0, 0.1207], ["N", 0.1667, 0.1667, 0.1207], ["N", 0.3333, 0.5, 0.1207], ["N", 0.5, 0.8333, 0.1207], ["N", 0.5, 0.3333, 0.1207], ["N", 0.6667, 0.6667, 0.1207], ["N", 0.8333, 1.0, 0.1207], ["N", 0.6667, 0.1667, 0.1207], ["N", 0.8333, 0.5, 0.1207], ["N", 0.0, 0.8333, 0.1207], ["N", 1.0, 0.3333, 0.1207], ["Ga", 0.1667, 0.6667, 0.1612], ["Ga", 0.3333, 1.0, 0.1612], ["Ga", 0.1667, 0.1667, 0.1612], ["Ga", 0.3333, 0.5, 0.1612], ["Ga", 0.5, 0.8333, 0.1612], ["Ga", 0.5, 0.3333, 0.1612], ["Ga", 0.6667, 0.6667, 0.1612], ["Ga", 0.8333, 1.0, 0.1612], ["Ga", 0.6667, 0.1667, 0.1612], ["Ga", 0.8333, 0.5, 0.1612], ["Ga", 0.0, 0.8333, 0.1612], ["Ga", 1.0, 0.3333, 0.1612], ["N", 0.0, 0.5, 0.1744], ["N", 0.1667, 0.8333, 0.1744], ["N", 0.0, 0.0, 0.1744], ["N", 0.1667, 0.3333, 0.1744], ["N", 0.3333, 0.6667, 0.1744], ["N", 0.3333, 0.1667, 0.1744], ["N", 0.5, 0.5, 0.1744], ["N", 0.6667, 0.8333, 0.1744], ["N", 0.5, 0.0, 0.1744], ["N", 0.6667, 0.3333, 0.1744], ["N", 0.8333, 0.6667, 0.1744], ["N", 0.8333, 0.1667, 0.1744], ["Ga", 0.0, 0.5, 0.2149], ["Ga", 0.1667, 0.8333, 0.2149], ["Ga", 0.0, 0.0, 0.2149], ["Ga", 0.1667, 0.3333, 0.2149], ["Ga", 0.3333, 0.6667, 0.2149], ["Ga", 0.3333, 0.1667, 0.2149], ["Ga", 0.5, 0.5, 0.2149], ["Ga", 0.6667, 0.8333, 0.2149], ["Ga", 0.5, 0.0, 0.2149], ["Ga", 0.6667, 0.3333, 0.2149], ["Ga", 0.8333, 0.6667, 0.2149], ["Ga", 0.8333, 0.1667, 0.2149], ["N", 0.1667, 0.6667, 0.2281], ["N", 0.3333, 1.0, 0.2281], ["N", 0.1667, 0.1667, 0.2281], ["N", 0.3333, 0.5, 0.2281], ["N", 0.5, 0.8333, 0.2281], ["N", 0.5, 0.3333, 0.2281], ["N", 0.6667, 0.6667, 0.2281], ["N", 0.8333, 1.0, 0.2281], ["N", 0.6667, 0.1667, 0.2281], ["N", 0.8333, 0.5, 0.2281], ["N", 0.0, 0.8333, 0.2281], ["N", 1.0, 0.3333, 0.2281], ["H", 0.3333, 1.0, 0.2492], ["H", 0.1667, 0.1667, 0.2492], ["H", 0.3333, 0.5, 0.2492], ["H", 0.5, 0.8333, 0.2492], ["H", 0.6667, 0.6667, 0.2492], ["H", 0.6667, 0.1667, 0.2492], ["H", 0.8333, 0.5, 0.2492], ["H", 0.0, 0.8333, 0.2492], ["H", 1.0, 0.3333, 0.2492], ["O", 0.1928, 0.6444, 0.866], ["Nb", 0.7669, 0.8297, 0.7598], ["Nb", 0.3537, 1.0, 0.6412], ["O", 0.9891, 0.0128, 0.963], ["O", 0.397, 0.3801, 0.7923], ["O", 0.7098, 0.0516, 0.6737], ["Hf", 0.1575, 0.1467, 0.9417], ["O", 0.7092, 0.5362, 0.6664], ["O", 0.1781, 0.9959, 0.6622], ["O", 0.7524, 0.8369, 0.9101], ["O", 0.1624, 0.4137, 0.7941], ["O", 0.8498, 0.8408, 0.6727], ["O", 0.815, 0.6402, 0.9598], ["Hf", 0.8167, 0.0051, 0.6446], ["O", 0.2763, 0.1381, 0.8236], ["O", 0.8958, 0.5544, 0.8636], ["O", 0.8457, 0.6611, 0.6173], ["O", 0.0156, 0.6782, 0.6647], ["Hf", 0.6585, 0.6745, 0.9368], ["O", 0.3376, 0.1765, 0.9613], ["O", 0.3735, 0.1576, 0.7418], ["Nb", 0.6637, 0.2826, 0.8116], ["O", 0.5698, 0.459, 0.7208], ["Hf", 0.4942, 0.3191, 0.929], ["O", 0.7621, 0.3551, 0.9031], ["O", 0.3124, 0.6426, 0.6189], ["O", 0.9951, 0.5999, 0.9161], ["O", 0.1215, 0.121, 0.8693], ["O", 0.5442, 0.8009, 0.8708], ["Nb", 0.162, 0.0234, 0.7543], ["O", 0.3087, 0.8385, 0.6629], ["O", 0.3231, 0.841, 0.9084], ["Nb", 0.5557, 0.532, 0.8056], ["O", 0.8665, 0.6832, 0.7114], ["O", 0.9789, 0.3388, 0.8759], ["O", 0.0135, 0.1399, 0.8144], ["O", 0.1083, 0.9487, 0.715], ["O", 0.7723, 0.8702, 0.8332], ["O", 0.1599, 0.1686, 0.7672], ["Hf", 0.1388, 0.3026, 0.8843], ["O", 0.2012, 0.8297, 0.6175], ["O", 0.4979, 0.1261, 0.8074], ["Hf", 0.6655, 0.6351, 0.6975], ["O", 0.0089, 0.1231, 0.6671], ["O", 0.2281, 0.369, 0.8478], ["O", 0.81, 0.3528, 0.6659], ["O", 0.6442, 0.3577, 0.7735], ["O", 0.6816, 0.6576, 0.7771], ["O", 0.6925, 0.3704, 0.6176], ["Nb", 0.8342, 0.4917, 0.9386], ["O", 0.2117, 0.9123, 0.8553], ["Nb", 0.6848, 0.4515, 0.8721], ["Nb", 0.6726, 0.1938, 0.6805], ["Nb", 0.1458, 0.1312, 0.6457], ["O", 0.2123, 0.5504, 0.664], ["O", 0.686, 0.7848, 0.7244], ["O", 0.7387, 0.9548, 0.7792], ["O", 0.4632, 0.135, 0.9212], ["O", 0.5128, 0.3293, 0.8849], ["O", 0.3124, 0.6263, 0.963], ["O", 0.6604, 0.6133, 0.8673], ["O", 0.4958, 0.1407, 0.6654], ["O", 0.6475, 0.2338, 0.7179], ["Nb", 0.1672, 0.6681, 0.6453], ["O", 0.3039, 0.1261, 0.6183], ["O", 0.7856, 0.2227, 0.8038], ["O", 0.4768, 0.6179, 0.9179], ["Nb", 0.3696, 0.532, 0.6456], ["Nb", 0.8164, 0.5145, 0.6405], ["O", 0.4857, 0.0105, 0.6168], ["Hf", 0.3814, 0.8318, 0.8673], ["Nb", 0.0262, 0.5275, 0.8823], ["O", 0.4806, 0.5283, 0.6171], ["O", 0.6841, 0.5214, 0.916], ["Nb", 0.3009, 0.9919, 0.8179], ["O", 0.2091, 0.9338, 0.7823], ["O", 0.1902, 0.3307, 0.9627], ["Nb", 0.339, 0.9562, 0.9371], ["O", 0.6931, 0.8351, 0.9625], ["O", 0.1844, 0.8628, 0.9619], ["O", 0.4953, 0.4944, 0.9599], ["O", 0.6907, 0.8543, 0.62], ["O", 0.6972, 0.2941, 0.851], ["O", 0.7761, 0.0909, 0.856], ["O", 0.6532, 0.347, 0.9587], ["Nb", 0.1051, 0.9585, 0.8796], ["O", 0.2623, 0.3328, 0.646], ["O", 0.0064, 0.0299, 0.6181], ["Nb", 0.7116, 0.7987, 0.8685], ["Nb", 0.5518, 0.3036, 0.74], ["O", 0.649, 0.4535, 0.8276], ["Nb", 0.6978, 0.1584, 0.8819], ["Nb", 0.9908, 0.8186, 0.6886], ["O", 0.8248, 0.1492, 0.964], ["Nb", 0.2012, 0.3009, 0.8106], ["O", 0.3028, 0.3183, 0.9165], ["O", 0.7156, 0.0719, 0.9124], ["O", 0.9414, 0.4683, 0.9643], ["O", 0.1817, 0.4749, 0.9101], ["O", 0.4978, 0.6084, 0.6735], ["O", 0.0089, 0.5336, 0.6202], ["Hf", 0.8258, 0.0213, 0.9376], ["O", 0.5159, 0.0444, 0.8733], ["O", 0.0113, 0.1482, 0.916], ["O", 0.9217, 0.8401, 0.8746], ["O", 0.4962, 0.6217, 0.8246], ["Hf", 0.8186, 0.0586, 0.817], ["O", 0.3836, 0.8782, 0.8278], ["O", 0.8395, 0.154, 0.6198], ["Nb", 0.3125, 0.5032, 0.9375], ["O", 0.4709, 0.9663, 0.9623], ["O", 0.9564, 0.8963, 0.7596], ["O", 0.1738, 0.9989, 0.9168]]}, "definitions": "The barrier for holes is the channel's valence edge less the insulator's, and that for electrons is the insulator's conduction edge less the channel's. By our own rule, the glass's valence edge passes over one filled level for every 20 anions, which in oxides usually puts it 0.2 to 0.7 eV under the highest, and with nitrogen can put it further. Its conduction edge passes over up to as many empty levels that are spread over fewer than ten atoms.", "run_times": ["r²SCAN and HSE06 on the channel's crystal (4 atoms): 11 s on 16 vCPUs (Intel Xeon).", "melt, quench and vibrations of the glass with PET-MAD, 6 runs (97 atoms): 1,146 to 1,656 s each on 4 vCPUs (Intel Xeon).", "r²SCAN relaxation of the glass in the DFT code, 6 runs (97 atoms): 334 to 784 s each on 16 vCPUs (AMD EPYC).", "levels of the glass in the DFT code, once with HSE06 and twice with dielectric-dependent PBE0, 6 runs (97 atoms): 303 to 665 s each on 16 vCPUs (AMD EPYC, Intel Xeon).", "melt and quench of the insulator on the channel with PET-MAD, 10 runs (281 atoms): 1,244 to 2,333 s each on 16 vCPUs (AMD EPYC).", "r²SCAN relaxation of the stack in the DFT code, 10 runs (371 atoms): 464 to 2,233 s each on 16 vCPUs (AMD EPYC, Intel Xeon)."]}